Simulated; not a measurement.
{"formula": "Zn2FeWO6", "space_group": "P2_1/c", "property": "refractive index and optical absorption", "method": {"name": "r²SCAN+U by independent particles, moved to HSE06's gap, without excitons, local fields, phonons or spin–orbit coupling", "program": "dft", "known_error": "We have no test on magnets, and in our tests on 54 other crystals with direct gaps over 1.2 eV, it missed the refractive index measured below the gap by 3% on average."}, "notes": ["In a magnet one shift for all transitions is crude, and those within an ion's own shell, which colour many such crystals, are missing. If p, d or f levels of W form a band edge, spin–orbit coupling mixes them, which can brighten a weak or forbidden transition, though not one that parity forbids.", "The onsets share the error of HSE06's gap. In our tests on 44 magnetic insulators of 3d metals, HSE06 missed the measured gap, mostly an edge of absorption, by 0.7 eV on average, and was usually too wide.", "The remaining notes are on the crystal's structure and ground state.", "In our tests on oxides, the gap in r²SCAN with a U missed measured ones by 0.5 eV on average, and was about as often too wide as too narrow.", "r²SCAN+U can choose the wrong magnetic order, or give one to a crystal that really has none."], "caution": "Some of these results are doubtful; see the notes after them.", "values": {"refractive_index_at_long_wavelengths": 2.36, "electronic_permittivity": 5.55, "refractive_index_at_589_nm": 2.55, "refractive_index_at_589_nm_by_polarisation": {"at 56° from c": 2.48, "at 23° from a": 2.57, "along b": 2.6}, "birefringence_at_long_wavelengths": 0.116, "birefringence_at_589_nm": 0.129, "abbe_number": null, "onset_of_direct_absorption_at_1_per_μm_eV": 2.28, "onset_above_band_gap_eV": 0.18, "onset_of_direct_absorption_at_10_per_μm_eV": 3.59, "direct_absorption_at_589_nm_per_μm": 0, "efficiency_of_an_ideal_solar_cell_0.5_μm_thick_by_direct_absorption_percent": 15.7}, "structure": {"cell": {"a": 5.209, "b": 5.183, "c": 9.288, "beta": 122.33}, "sites": [["Zn", "4e", 0.2231, 0.0236, 0.7385], ["Fe", "2a", 0, 0, 0], ["W", "2d", 0.5, 0, 0.5], ["O", "4e", 0.1573, 0.1028, 0.2737], ["O", "4e", 0.2295, 0.6685, 0.0505], ["O", "4e", 0.4419, 0.1913, 0.0884]], "relaxed_in": "r²SCAN+U (U = 2.5 eV on Fe and 3 eV on W)", "starting_structure": "a calculated one from the Alexandria database"}, "ground_state": {"method": "r²SCAN+U", "program": "dft", "energy_above_hull_meV_per_atom": 85, "magnetic_order": "antiferromagnetic"}, "notes_on_the_results": {"notes": ["Every transition is moved up by 0.36 eV, which makes the least direct gap 2.12 eV, as in HSE06. The band gap in HSE06 is 2.10 eV, and without phonons nothing is absorbed between the two.", "The transition across r²SCAN+U's least direct gap is weak: its Kane energy 2|p|²/m is 0.03 eV, as a mean over polarisations. The first transition at that point whose mean Kane energy is 1 eV or more lies 1.73 eV higher.", "The polarisations' onsets lie close together: their spread, from where one reaches 1 per μm to where all do, is 0.07 eV.", "Up to 9 eV, the mean ε₂, smoothed by 0.1 eV, has a peak of 7.3 at 4.4 eV.", "The mean index rises by 0.0906 from 656 to 486 nm, for an Abbe number of 17.1, which doesn't count, since the crystal absorbs at or near those wavelengths.", "Sunlight (AM1.5G) offers 12.5 mA/cm² above the band gap of 2.10 eV, of which a film 500 nm thick on a mirror, with no reflection at its front, absorbs 9.5. With only the radiative loss of a perfect absorber with that gap, a film's efficiency would be 15.7%.", "Spin–orbit coupling, which is left out, narrows the band gap by an estimated 0.06 eV, and may move the onsets by as much. The absorption at 589 nm could then be much stronger.", "The remaining notes are on the crystal's structure and ground state.", "Another structure of this formula, one from the Materials Project in space group P1, lies 21 meV per atom below the crystal."]}, "run_times": {"this_property": ["HSE06 single point with band energies, 2 runs (40 atoms, 16 k-points, bands at 2 k-points, spin-polarised): 2.4 to 3.7 min each on 16 vCPUs.", "PBEsol+U single point, 2 runs (40 atoms, 9 k-points, spin-polarised): 18 to 34 s each on 4 vCPUs (Intel Xeon).", "PBEsol+U search for the lowest filling of the orbitals (40 atoms, 9 k-points, spin-polarised, light settings): 3.1 min on 4 vCPUs (Intel Xeon).", "r²SCAN+U single point with independent-particle optics (40 atoms, 96 k-points, 321 bands, k·p interpolation between the k-points, spin-polarised): 3.2 min on 16 vCPUs (AMD EPYC).", "r²SCAN+U single point with independent-particle optics (40 atoms, 96 k-points, 1 k-point for the optics, 93 empty bands, spin-polarised): 2.1 min on 16 vCPUs (Intel Xeon).", "Together these used 3.3 vCPU-hours."]}}